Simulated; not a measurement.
{"formula": "Pu2Au3Al4Si2", "space_group": "Cmmm", "property": "plasma frequency and Fermi velocity", "method": {"name": "r²SCAN", "program": "The DFT code and BoltzTraP2 26.3.1", "known_error": "In our tests on 28 metals, its plasma frequencies missed the measured ones by 13% in the median and were mostly too high, most of all in the magnets Fe and FeSn, at 1.7 and 2.6 times the measured."}, "notes": ["BoltzTraP2 interpolated the bands from 2768 irreducible k-points. The sums over the Fermi surface are at 300 K, without spin–orbit coupling. The plasma frequency is Drude's, unscreened. All electrons are taken to have one mean free path λ, which isn't calculated. Correlations that make electrons heavier are left out.", "In reality an actinide's 5f bands are much changed by spin–orbit coupling and by correlation, which are left out, so these figures are only a rough guide wherever those bands reach the Fermi level.", "These are the figures of the magnetic order that is given, and can change much with that order.", "The remaining notes are on the crystal's structure and ground state.", "A partly filled 5f shell has several states in r²SCAN, and a calculation can end in one that is up to 0.1 eV per atom above the lowest, with another gap and another ranking of the magnetic orders. In our tests, r²SCAN's volumes for metals with moments on plutonium ran from 6% too small to 10% too large.", "The ground state's moments on plutonium are the spins alone, without the orbital moments that spin–orbit coupling brings. The real moments on plutonium, and their order, may be quite different, and in many such metals they vanish.", "DFT can miss strong correlation in the 5f bands of plutonium, so the real states at the Fermi level may be quite different.", "r²SCAN can give a metal moments that are too large, or that the real one lacks, and can choose the wrong order."], "caution": "The crystal's structure or ground state is in some doubt; see the notes after the results.", "structure": {"cell": {"a": 4.19, "b": 24.023, "c": 4.232}, "sites": [["Pu", "4i", 0, 0.1806, 0], ["Au", "2a", 0, 0, 0], ["Au", "4j", 0, 0.3761, 0.5], ["Al", "4i", 0, 0.4366, 0], ["Al", "4j", 0, 0.0624, 0.5], ["Si", "4j", 0, 0.2747, 0.5]], "relaxed_in": "r²SCAN", "starting_structure": "a guess, made by putting other elements into another crystal's structure, and relaxing or resizing it with learned potentials"}, "values": {"plasma_frequency_eV": 2.29, "rms_fermi_velocity_1e5_m_per_s": 2.43, "resistivity_times_mean_free_path_1e-16_ohm_m2": 27.0, "lowest_plasma_frequency_eV": 1.49, "highest_plasma_frequency_eV": 2.9, "resistivity_times_mean_free_path_along_best_axis_1e-16_ohm_m2": 17.7, "resistivity_times_mean_free_path_along_worst_axis_1e-16_ohm_m2": 46.5}, "ground_state": {"method": "r²SCAN", "program": "dft", "energy_above_hull_meV_per_atom": 0, "magnetic_order": "antiferromagnetic"}, "notes_on_the_results": {"notes": ["The plasma frequency is 2.90 eV along c, 2.24 along a and 1.49 along b, with a root mean square of 2.29. On their own k-mesh, these sums have 0.66 states per eV and atom at the Fermi level.", "The resistivity times λ is 17.7 × 10⁻¹⁶ Ω m² along c, 30.3 along a and 46.5 along b, with a harmonic mean of 27.0.", "The remaining notes are on the crystal's structure and ground state.", "In its magnetic order, a distortion shifts atoms by up to 0.02 Å, which is averaged out in the structure that is given."]}, "run_times": {"this_property": ["r²SCAN single point with band energies, 15 runs (22 atoms, 210 k-points, spin-polarised): from 2.0 min (bands at 320 k-points) to 7.8 min (bands at 502 k-points) on 16 vCPUs, summing to 61 min.", "BoltzTraP2, band interpolation and Boltzmann transport, 5 runs (22 atoms, 30 bands): from 4 s (55 irreducible k-points) to 39 s (2,768 irreducible k-points) on 4 vCPUs, summing to 66 s.", "Together these used 16 vCPU-hours."]}}